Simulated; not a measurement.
{"formula": "NbI5", "space_group": "P-1", "property": "relaxed structure and ground state", "method": {"name": "LDA", "program": "dft", "in_general": "The crystal is relaxed with density functional theory in a plane-wave PAW code, using LDA, the local density approximation, with spin. DFT starts from a learned potential's guess (PET-MAD or PET-OMat) where that lies near the starting structure, and from the starting structure too where the guess goes far. A few collinear magnetic orders are tried wherever a moment survives, and the relaxation keeps the starting symmetry unless such an order lowers it. All this is at 0 K, for perfectly ordered crystals, without zero-point energy, spin–orbit coupling, a Hubbard U or long-range dispersion forces.", "caveats": ["Spin–orbit coupling, which is left out, may narrow or close this gap. In our tests on 207 iodides, pooled over methods from PBE and r²SCAN to hybrids and G₀W₀, it took 0.2 eV off the gap in the median, and up to 0.5.", "Its PAW files were made for PBE, and in tests two programs' LDA formation energies typically differed by 0.01 eV per atom, and by 0.02 in oxides."]}, "values": {"volume_Å3_per_atom": 34.69, "density_g_per_cm3": 5.8, "formation_energy_eV_per_atom": -0.417, "band_gap_eV": 0.47, "least_direct_gap_eV": 0.6, "magnetic_order": "none"}, "structure": {"cell": {"a": 6.818, "b": 7.351, "c": 9.994, "alpha": 108.8, "beta": 90.8, "gamma": 116.64}, "sites": [["Nb", "2i", 0.1079, 0.2244, 0.224], ["I", "2i", 0.076, 0.8119, 0.5507], ["I", "2i", 0.1315, 0.606, 0.8504], ["I", "2i", 0.2528, 0.1959, 0.9522], ["I", "2i", 0.3238, 0.0016, 0.2506], ["I", "2i", 0.4706, 0.6037, 0.3404]], "relaxed_in": "LDA", "starting_structure": "a measured one from the Crystallography Open Database", "before_relaxation": {"space_group": "P-1", "cell": {"a": 6.977, "b": 7.591, "c": 10.322, "alpha": 109.07, "beta": 90.93, "gamma": 116.17}, "sites": [["Nb", "2i", 0.1066, 0.2243, 0.2242], ["I", "2i", 0.0781, 0.8134, 0.5585], ["I", "2i", 0.1271, 0.6116, 0.8508], ["I", "2i", 0.2483, 0.1893, 0.9545], ["I", "2i", 0.3154, 0.0051, 0.2512], ["I", "2i", 0.4618, 0.5921, 0.3364]]}}, "measured": ["Measured at an unlisted temperature: a = 6.977 Å, b = 7.591 Å, c = 10.322 Å, α = 109.07°, β = 90.93° and γ = 116.17° (Zeitschrift für Naturforschung B 35, 12, 1980; COD 7221145). The relaxed volume is 8.6% smaller. In the measured cell, the relaxed fractional coordinates put every atom within 0.08 Å of its measured place."], "notes_on_the_results": {"notes": ["Relaxed NbI₅: space group P-1, 12 atoms in the primitive cell, 34.69 Å³ per atom, 5.80 g/cm³", "Neighbours: Nb has 6 I at 2.62 to 2.88 Å [NbI₆ octahedron, angles 81 to 101°]. I1 has 1 Nb at 2.62 Å. I2 has 1 Nb at 2.68 Å. I3 has 2 Nb at 2.87 and 2.88 Å (99° apart). I4 has 1 Nb at 2.71 Å. I5 has 1 Nb at 2.62 Å.", "The strongest bonds, judged by their lengths, form separate Nb₂I₁₀ groups, and the shortest contact between those is I–I at 3.75 Å.", "Formation energy: −0.417 eV per atom, from bcc Nb (space group Im-3m) and solid I₂ (space group Cmce).", "Magnetism: no moments survive from a start with parallel spins.", "Band gap (LDA): 0.47 eV, indirect, from Γ to a point near k = (0.35, 0.16, −0.35). The least direct gap is 0.60 eV, at a point near k = (0.03, −0.02, 0.07). Spin–orbit coupling, which is left out, may narrow or close this gap. In our tests on 207 iodides, pooled over methods from PBE and r²SCAN to hybrids and G₀W₀, it took 0.2 eV off the gap in the median, and up to 0.5. Here k is in the reciprocal axes of the conventional cell."]}, "run_times": {"this_calculation": ["LDA single point (12 atoms, 24 k-points, spin-polarised): 22 s on 4 vCPUs (AMD EPYC).", "LDA single point (12 atoms, 144 k-points): 17 s on 16 vCPUs (AMD EPYC).", "LDA relaxation, 2 runs (12 atoms): 11 s (100 k-points, 2 steps) and 14 s (48 k-points, 9 steps) on 16 vCPUs (AMD EPYC).", "LDA single point with band energies, 2 runs (12 atoms, 75 k-points): 7 s (bands at 30 k-points) and 14 s (bands at 190 k-points) on 16 vCPUs.", "LDA single point with band energies (12 atoms, 75 k-points, bands at 22 k-points): 23 s on 4 vCPUs (AMD EPYC).", "Together these used 20 vCPU-minutes."]}}